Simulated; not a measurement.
{"formula": "Cu3AuS2", "space_group": "P1", "property": "Mössbauer parameters", "of": {"nucleus": "197Au"}, "method": {"name": "r²SCAN", "program": "dft", "known_error": "Those of linear gold(I) were 11 to 38% too small, and those of square-planar gold(III) up to 1.9 mm/s off, most of all where the measured one is near zero."}, "notes": ["Spin–orbit coupling is left out, which can move the gradients at and beside Au. In our tests it moved some heavy elements' by next to nothing, and Bi's in Bi₂Se₃ by over half.", "The remaining notes are on the crystal's structure and ground state.", "r²SCAN puts Cu's and Ag's filled d levels too high, so such a compound's gap is typically 0.6 to 1.1 eV too narrow, and can close."], "values": {"sites": {"Au": {"isomer_shift_mm_per_s": null, "quadrupole_splitting_mm_per_s": -3.75, "Vzz_1e21_V_per_m2": -34.7, "asymmetry": 0.32, "Vzz_axis": "towards a neighbouring S"}}}, "structure": {"cell": {"a": 4.015, "b": 4.547, "c": 5.902, "alpha": 86.36, "beta": 88.67, "gamma": 77.95}, "sites": [["Cu", "1a", 0, 0, 0], ["Cu", "1a", 0.2867, 0.4772, 0.5858], ["Cu", "1a", 0.5649, 0.4271, 0.1937], ["Au", "1a", 0.7389, 0.9255, 0.5813], ["S", "1a", 0.4462, 0.1893, 0.8871], ["S", "1a", 0.992, 0.6392, 0.2781]], "relaxed_in": "r²SCAN", "starting_structure": "a calculated one from the Alexandria database"}, "ground_state": {"method": "r²SCAN", "program": "dft", "energy_above_hull_meV_per_atom": 48, "magnetic_order": "none"}, "notes_on_the_results": {"notes": ["The parameters are for atoms at rest. Velocities are for the γ ray of 77.3 keV. The splitting has the sign of eQVzz, for the ground level's tabulated quadrupole moment Q of +547 mb (Stone, IAEA, INDC(NDS)-0833, 2021).", "At Au the isomer shift comes out as +1.82 mm/s.", "By Löwdin's projections in the DFT code, Au's d orbitals hold 9.70 electrons, and dxy + dx²−y² − (dxz + dyz)/2 − dz² is +0.21, with z along the axis of Vzz. These counts move charge from anions to cations, so they compare only between sites with like neighbours, and to about 0.03 electron. A positive imbalance makes Vzz more positive, but uneven p orbitals, which aren't counted, often outweigh it.", "The isomer shift is against a source in Pt, from the density at the nucleus by a straight line that is fitted to the measured shifts of 12 sites. It misses those by nearly a fifth of their range, so the shift isn't given as a value."]}, "run_times": {"this_property": ["r²SCAN single point with electric field gradients (6 atoms, 360 k-points): 43 s on 4 vCPUs (Intel Xeon).", "r²SCAN single point (6 atoms, 360 k-points): 47 s on 4 vCPUs (AMD EPYC).", "Together these used 6.0 vCPU-minutes."]}}